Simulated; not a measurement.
{"formula": "V", "space_group": "Im-3m", "property": "the elastic constants, and the bulk, shear and Young's moduli", "method": {"name": "small strains, starting from the crystal as relaxed in LDA", "program": "our DFT code", "run_in": "LDA", "as_run": ["Our DFT code strained the relaxed crystal, in LDA."], "in_general": "The cell is strained slightly along each independent direction, its atoms are relaxed, and the elastic constants are read from the stresses, in the ground state's own method and magnetic order. The moduli are Hill's means for a dense polycrystal at 0 K. They say how a perfect crystal gives at first, and nothing of when it yields or breaks. Our DFT code, VASP or ABINIT gives the forces and stresses, and our own scripts fit the constants to them. Outside our DFT code they also relax the atoms, and they correct VASP's stress for its cutoff."}, "notes": ["Our DFT code strained the relaxed crystal, in LDA."], "caution": "Some of these results are doubtful; see the notes after them.", "values": {"bulk_modulus_in_GPa": 211, "shear_modulus_in_GPa": 28, "Young's_modulus_in_GPa": 80}, "structure": {"cell": {"a": 2.926}, "sites": [["V", "2a", 0, 0, 0]], "relaxed_in": "LDA", "starting_structure": "a measured one from the Crystallography Open Database"}, "notes_on_the_results": {"notes": ["Elastic constants in GPa (atoms relaxed under strains of about 2%): C₁₁ = 315, C₁₂ = 158, C₄₄ = 11.4.", "A polycrystal, by Hill's mean: bulk modulus 211 GPa, shear modulus 27.7 GPa, Young's modulus 79.6 GPa, Poisson's ratio 0.44. The crystal is so anisotropic that the mean is only a rough guide, since Reuss's and Voigt's bounds put the shear modulus between 17.3 and 38.1 GPa."]}, "run_times": {"this_calculation": ["Our DFT code, LDA relaxation in a fixed cell for the elastic constants, 2 runs (1 atom, 32×32×32 k-mesh, 1 step): 6 to 7 s each on 4 vCPUs (AMD EPYC)."]}}